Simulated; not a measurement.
{"formula": "CsBiSiO4", "space_group": "P2_1/m", "property": "band gap", "method": {"name": "HSE06, without phonons or spin–orbit coupling, but for the values that name the coupling", "program": "dft", "known_error": "In our tests on 56 compounds of Tl, Pb or Bi, HSE06 without spin–orbit coupling missed the measured gap by 0.5 eV on average, and was usually too wide."}, "notes": ["HSE06's band edges were sought on its k-mesh, at points where the ground state's bands lie at or near their edges, and where its own levels pointed to a narrower gap. So a place that symmetry doesn't fix is usually taken from those bands, and is only rough.", "The change that spin–orbit coupling makes to the gap is from HSE06 made self-consistent with it.", "In our tests on 16 gaps under 4 eV, HSE06 with the coupling was 0.2 eV narrower than measured on average, and it can be 1 eV narrower in an ionic crystal.", "Coordinates of k are in the reciprocal axes of the conventional cell."], "structure": {"cell": {"a": 6.226, "b": 5.729, "c": 7.86, "beta": 108.1}, "sites": [["Cs", "2e", 0.2154, 0.25, 0.457], ["Bi", "2e", 0.2621, 0.25, 0.9688], ["Si", "2e", 0.7611, 0.25, 0.8443], ["O", "2e", 0.894, 0.25, 0.6989], ["O", "2e", 0.9544, 0.25, 0.0449], ["O", "4f", 0.4022, 0.5199, 0.1678]], "relaxed_in": "r²SCAN", "starting_structure": "a calculated one from the Alexandria database"}, "values": {"band_gap_eV": 4.86, "gap_type": "indirect", "valence_top_at": "near k = (0.5, 0.3, 0)", "conduction_bottom_at": "near k = (0.5, 0.34, −0.5)", "least_direct_gap_eV": 4.89, "least_direct_gap_at": "near k = (0.5, 0.34, −0.5)", "band_gap_with_spin_orbit_eV": 4.44, "least_direct_gap_with_spin_orbit_eV": 4.47}, "ground_state": {"method": "r²SCAN", "program": "dft", "energy_above_hull_meV_per_atom": 22, "band_gap_eV": 4.07, "band_gap_with_spin_orbit_eV": 3.65, "magnetic_order": "none"}, "run_times": {"this_property": ["HSE06 single point with band energies, 2 runs (14 atoms): 7 s (18 k-points, bands at 4 k-points) and 11 s (24 k-points, bands at 7 k-points) on 16 vCPUs (AMD EPYC).", "HSE06+SOC single point with band energies (14 atoms, 18 k-points, bands at 4 k-points): 2.5 min on 16 vCPUs (Intel Xeon).", "Together these used 44 vCPU-minutes."]}}